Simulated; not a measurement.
{"formula": "Ba4Sb2SiSe11", "space_group": "Cmc2_1", "property": "refractive index and optical absorption", "method": {"name": "r²SCAN+rVV10 by independent particles, moved to HSE06's gap, without excitons, local fields, phonons or spin–orbit coupling", "program": "dft", "known_error": "In our tests on 54 crystals with direct gaps over 1.2 eV, it missed the refractive index measured below the gap by 3% on average, while Abbe numbers were about a quarter too high, and absorption near the edge was often only half the measured."}, "notes": ["Local fields, which are strong in a molecule or a molecular ion, would lower the index most along its bonds, and can halve the birefringence. If p, d or f levels of Sb form a band edge, spin–orbit coupling mixes them, which can brighten a weak or forbidden transition, though not one that parity forbids, and can shrink the spread between polarisations.", "The onsets share the error of HSE06's gap. In our tests on 150 semiconductors to which it gave 1 to 4 eV, HSE06 missed the measured gap by 0.3 eV on average, and was up to about 1 eV too narrow in ionic ones.", "Coordinates of k are in the reciprocal axes of the conventional cell.", "The remaining notes are on the crystal's structure and ground state.", "The gap in r²SCAN+rVV10 is typically 20 to 30% too narrow, by our tests."], "caution": "Some of these results are doubtful; see the notes after them.", "structure": {"cell": {"a": 9.426, "b": 25.614, "c": 8.781}, "sites": [["Ba", "8b", 0.2456, 0.0384, 0], ["Ba", "8b", 0.247, 0.2904, 0.2633], ["Sb", "4a", 0, 0.1489, 0.3315], ["Sb", "4a", 0, 0.3551, 0.8311], ["Si", "4a", 0, 0.4206, 0.1725], ["Se", "4a", 0, 0.0299, 0.2838], ["Se", "4a", 0, 0.0538, 0.6553], ["Se", "4a", 0, 0.1162, 0.8557], ["Se", "4a", 0, 0.2335, 0.4911], ["Se", "4a", 0, 0.268, 0.9726], ["Se", "4a", 0, 0.3753, 0.3922], ["Se", "4a", 0, 0.4941, 0.7445], ["Se", "8b", 0.191, 0.4003, 0.0245], ["Se", "8b", 0.2179, 0.164, 0.1578]], "relaxed_in": "r²SCAN+rVV10", "starting_structure": "a calculated one from the Materials Project"}, "values": {"refractive_index_at_long_wavelengths": 2.77, "electronic_permittivity": 7.66, "refractive_index_at_589_nm": 3.42, "refractive_index_at_589_nm_by_polarisation": {"along a": 3.34, "along b": 3.75, "along c": 3.15}, "birefringence_at_long_wavelengths": 0.144, "birefringence_at_589_nm": 0.599, "abbe_number": null, "onset_of_direct_absorption_at_1_per_μm_eV": 1.91, "onset_above_band_gap_eV": 0.19, "onset_of_direct_absorption_at_10_per_μm_eV": 2.41, "direct_absorption_at_589_nm_per_μm": 4.3, "efficiency_of_an_ideal_solar_cell_0.5_μm_thick_by_direct_absorption_percent": 21.9}, "ground_state": {"method": "r²SCAN+rVV10", "program": "dft", "energy_above_hull_meV_per_atom": 0, "magnetic_order": "none"}, "notes_on_the_results": {"notes": ["Every transition is moved up by 0.51 eV, which makes the least direct gap 1.78 eV, as in HSE06. The band gap in HSE06 is 1.72 eV, and without phonons nothing is absorbed between the two.", "The transition across r²SCAN+rVV10's least direct gap, at the zone-boundary point k = (0, 1, 0), is forbidden or nearly so: its Kane energy 2|p|²/m is under 0.01 eV. The first transition at that point whose mean Kane energy is 1 eV or more lies 0.30 eV higher.", "Some polarisation reaches 1 per μm at 1.88 eV, and at 2.12 eV all of them do, a spread of 0.24 eV. By axis, it is first reached at 1.88 eV along a, 2.05 eV along b and 2.12 eV along c.", "Up to 9 eV, the mean ε₂, smoothed, has peaks of 5.8 at 2.6 eV and 8.8 at 6.4 eV.", "Light of 589 nm lies above the direct gap, so the index there is the real part of a complex one, which we haven't tested and which can change fast with the wavelength. The mean index rises by 0.1061 from 656 to 486 nm, for an Abbe number of 22.9, which doesn't count, since the crystal absorbs at or near those wavelengths.", "Sunlight (AM1.5G) offers 21.9 mA/cm² above the band gap of 1.72 eV, of which a film 500 nm thick on a mirror, with no reflection at its front, absorbs 16.8 by direct transitions. With only the radiative loss of a perfect absorber with that gap, a film's efficiency would be 21.9%."]}, "run_times": {"this_property": ["HSE06 single point with band energies (36 atoms, 9 k-points, bands at 7 k-points): 2.8 min on 32 vCPUs (AMD EPYC).", "r²SCAN+rVV10 single point with independent-particle optics, 2 runs (36 atoms, 24 k-points): 86 s (1 k-point for the optics, 96 empty bands) and 47 min (226 empty bands) on 16 vCPUs (AMD EPYC).", "Together these used 14 vCPU-hours."]}}